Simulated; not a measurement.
{"formula": "Ba2P6O17", "space_group": "P2_1", "property": "surface energy and band edges", "of": {"face": "(0 0 1)", "termination": "half a plane of P, with O at 0.32 Å beneath it as cut"}, "method": {"name": "r²SCAN on a slab", "program": "dft"}, "notes": ["The cut leaves half of one plane on each side, and a face that ends in a whole plane can have very different values.", "The cut breaks 6.0 Ba–O (2.80 to 2.93 Å) and 4.0 P–O (1.62 to 1.64 Å) bonds per nm², for the two new faces together.", "The slab is bare and stoichiometric. A learned potential (PET-OMat) chose its cut and starting positions, from which r²SCAN relaxed it, with its middle held.", "The remaining notes are on the crystal's structure and ground state.", "The gap in r²SCAN is typically 20 to 30% too narrow, by our tests."], "caution": "Some of these results are doubtful; see the notes after them.", "structure": {"cell": {"a": 7.388, "b": 13.424, "c": 7.46, "beta": 105.64}, "sites": [["Ba", "2a", 0.1148, 0, 0.2639], ["Ba", "2a", 0.163, 0.2163, 0.7048], ["P", "2a", 0.009, 0.7818, 0.8253], ["P", "2a", 0.0643, 0.4972, 0.2775], ["P", "2a", 0.3864, 0.6918, 0.8448], ["P", "2a", 0.3905, 0.4778, 0.8564], ["P", "2a", 0.3994, 0.7827, 0.4983], ["P", "2a", 0.4789, 0.4688, 0.2765], ["O", "2a", 0.0383, 0.3805, 0.3032], ["O", "2a", 0.0188, 0.2998, 0.9891], ["O", "2a", 0.0595, 0.5474, 0.4532], ["O", "2a", 0.0618, 0.0365, 0.8984], ["O", "2a", 0.0813, 0.1991, 0.2996], ["O", "2a", 0.2039, 0.821, 0.4327], ["O", "2a", 0.2272, 0.4104, 0.7952], ["O", "2a", 0.2374, 0.7727, 0.8556], ["O", "2a", 0.2759, 0.5082, 0.2533], ["O", "2a", 0.2939, 0.5879, 0.8676], ["O", "2a", 0.3691, 0.0316, 0.6132], ["O", "2a", 0.3971, 0.6903, 0.6374], ["O", "2a", 0.4319, 0.2077, 0.0205], ["O", "2a", 0.4638, 0.9859, 0.2433], ["O", "2a", 0.4726, 0.3598, 0.3478], ["O", "2a", 0.4964, 0.4574, 0.0725], ["O", "2a", 0.4905, 0.2532, 0.6297]], "relaxed_in": "r²SCAN", "starting_structure": "a calculated one from the Materials Project", "slab": {"atoms": 100, "thickness_A": 14.4, "surface_cell": {"a": 7.39, "b": 13.42, "gamma": 90.0}}}, "values": {"surface_energy_J_per_m2": null, "ionisation_energy_eV": null, "electron_affinity_eV": null}, "ground_state": {"method": "r²SCAN", "program": "dft", "energy_above_hull_meV_per_atom": 0, "magnetic_order": "none"}, "notes_on_the_results": {"notes": ["More than 3.5 Å below the face, neighbouring atoms move 0.9 Å against each other as the slab relaxes, so it may no longer be a piece of this crystal. So its figures are unreliable, and none is given as a value.", "The remaining notes are on the crystal's structure and ground state.", "Learned potentials relaxed some other structures of this formula and put them higher, and DFT didn't calculate them, so one may still be lower."], "on_the_method": {"known_error": "None applies, since it gives no value."}}, "run_times": {"this_property": ["The learned potential PET-OMat, first guess at the structure, which DFT may not use (50 atoms): 13 s on 4 vCPUs (Intel Xeon).", "The learned potential PET-OMat, screening and relaxations of candidate slabs, 6 runs: from 5.1 min (at most 128 atoms, 1 face) to 21 min (at most 200 atoms, 7 faces) on 16 vCPUs, summing to 66 min.", "r²SCAN relaxation in a fixed cell, 7 runs (cell with vacuum): from 1.8 min (150 atoms, 4 k-points, 10 steps) to 5.8 min (150 atoms, 6 k-points, 10 steps) on 16 vCPUs, summing to 23 min.", "r²SCAN single point, 24 runs: from 15 s (100 atoms, 2 k-points, cell with vacuum) to 12 min (200 atoms, 32 k-points, cell with vacuum) on 16 vCPUs, summing to 57 min.", "r²SCAN single point with band energies, 4 runs: from 12 s (50 atoms, 12 k-points, bands at 1 k-point) to 6.0 min (150 atoms, 6 k-points, bands at 14 k-points, cell with vacuum) on 16 vCPUs, summing to 15 min.", "HSE06 single point (50 atoms, 12 k-points): 32 s on 32 vCPUs (AMD EPYC).", "HSE06 single point, 2 runs (100 atoms, 2 k-points, cell with vacuum): 74 s to 1.7 min each on 16 vCPUs (AMD EPYC).", "Together these used 44 vCPU-hours.", "These runs were for 7 cuts of its faces together."]}}